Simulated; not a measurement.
{"formula": "C18H20CuN2O4", "space_group": "P-1", "property": "Bader charges", "method": {"name": "r²SCAN+rVV10, with Bader's analysis of the density", "program": "our DFT code", "known_error": "In our tests on over 100 crystals, our DFT code's and VASP's mean charges of an element differed by 0.01 e in the median, and by about 0.3 e at most, in perchlorates, where our DFT code's match a calculation with all the electrons."}, "notes": ["Sites are numbered by element in the order of the structure's list, and are given only where an element's atoms differ by 0.05 e or more.", "A Bader charge is not an oxidation state: in a salt it's usually smaller, and in an alloy it also counts how the atoms share the space.", "Our own script averages the atoms' charges, and gives any maximum of the density on a bond between two like atoms of a non-metal or metalloid to those atoms.", "The remaining notes are on the crystal's structure and ground state.", "r²SCAN binds monovalent Cu in oxides too weakly against divalent Cu and the metal, by about 0.1 eV for each Cu atom in our test against measurement. So it makes Cu₂O unstable against CuO and Cu, though the real one is stable.", "Without a U, the gap in r²SCAN+rVV10 of a compound with moments on an open d shell can be several times too narrow.", "r²SCAN+rVV10 can choose the wrong magnetic order, or give one to a crystal that really has none."], "caution": "The crystal's structure or ground state is in some doubt; see the notes after the results.", "values": {"mean_charges_e": {"N": -0.71, "H": 0.1, "Cu": 1.14, "C": 0.12, "O": -1.0}, "charges_of_unlike_sites_e": {"H1": 0.02, "H2": 0.01, "H3": 0.64, "H4": 0.03, "H5": 0.05, "H6": 0.05, "H7": 0.06, "H8": 0.05, "H9": 0.06, "H10": 0.07, "C1": -0.02, "C2": 0.0, "C3": 0.68, "C4": -0.07, "C5": -0.04, "C6": 0.63, "C7": -0.04, "C8": -0.03, "C9": -0.01, "O1": -1.23, "O2": -0.77}, "mean_basin_volumes_Å3": {"N": 11.3, "H": 5.9, "Cu": 11.1, "C": 9.5, "O": 14.6}}, "structure": {"cell": {"a": 6.2, "b": 7.882, "c": 8.506, "alpha": 71.92, "beta": 79.29, "gamma": 86.71}, "sites": [["N", "2i", 0.216, 0.9023, 0.8538], ["H", "2i", 0.0157, 0.5367, 0.3408], ["H", "2i", 0.0694, 0.5661, 0.1232], ["H", "2i", 0.0383, 1.0128, 0.6987], ["H", "2i", 0.0851, 0.62, 0.7378], ["H", "2i", 0.2389, 0.3504, 0.0387], ["H", "2i", 0.2756, 0.176, 0.2649], ["H", "2i", 0.3159, 0.7962, 0.4442], ["H", "2i", 0.3326, 0.3658, 0.5265], ["H", "2i", 0.4427, 0.3575, 0.2474], ["H", "2i", 0.4892, 0.1424, 0.3832], ["Cu", "1a", 0, 0, 0], ["C", "2i", 0.0544, 0.4777, 0.763], ["C", "2i", 0.2614, 0.3708, 0.7819], ["C", "2i", 0.3364, 0.8168, 0.1857], ["C", "2i", 0.3372, 0.317, 0.9333], ["C", "2i", 0.3888, 0.3272, 0.646], ["C", "2i", 0.4035, 0.8257, 0.8783], ["C", "2i", 0.4151, 0.7628, 0.3385], ["C", "2i", 0.4423, 0.2142, 0.2635], ["C", "2i", 0.4643, 0.7761, 0.0443], ["O", "2i", 0.1492, 0.9037, 0.1822], ["O", "2i", 0.173, 0.9389, 0.6922]], "relaxed_in": "r²SCAN+rVV10", "starting_structure": "a measured one from the Crystallography Open Database"}, "ground_state": {"method": "r²SCAN+rVV10", "program": "our DFT code", "energy_above_hull_meV_per_atom": 229, "magnetic_order": "ferromagnetic", "kind_of_order_is_decided_in_this_method": false}, "notes_on_the_results": {"notes": ["The basins leave out 2% of the cell, where the density is under 0.001 electrons per bohr³.", "The remaining notes are on the crystal's structure and ground state.", "The magnetic order is undecided, since the lowest states are too close to rank with confidence.", "The gap depends on the order: in r²SCAN+rVV10 and on the same k-points, another state, with opposed spins and no net moment, has a gap that is 0.06 eV wider."]}, "run_times": {"this_property": ["Our DFT code, r²SCAN+rVV10 single point with Bader charges (45 atoms, 120 k-points, spin-polarised): 72 s on 16 vCPUs (AMD EPYC)."]}}